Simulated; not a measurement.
{"formula": "CoGeS", "space_group": "P2_1/c", "property": "Seebeck coefficient against doping and temperature", "of": {"carriers": "holes"}, "method": {"name": "Boltzmann equation at a constant relaxation time, on HSE06's bands with spin–orbit coupling, as our own script fitted them to its levels and r²SCAN's", "program": "The DFT code and BoltzTraP2 26.3.1", "known_error": "In our tests on 16 doped crystals with gaps under 1 eV in r²SCAN, it missed 66 measured coefficients by 20 μV/K in the median, and nine in ten by under 70."}, "notes": ["BoltzTraP2 interpolated the bands from 595 k-points that symmetry leaves distinct, and misses further points near the edges by about 2 meV.", "The undoped values hang on the gap, and the coefficient above all on the assumption that electrons and holes have the same relaxation time. At 300 K they hold only for a perfect crystal, since a real one's defects can outnumber so few carriers.", "Each mass is that of one parabolic band with as many holes and the same conductivity or Seebeck coefficient. Those are of the holes alone, and count the undoped crystal's own among them.", "The values without an axis are for grains of all orientations side by side. In so low a symmetry the axes are the conductivity's principal ones, which are found anew at each doping and temperature.", "While one sign of carrier conducts, the coefficient depends on how the relaxation time changes with energy, and not on its length. The second set of values has scattering in proportion to the density of states, which in doped crystals missed measurements by more, nearly always falling short, and sometimes had the wrong sign.", "Doping only moves the Fermi level in the static crystal's bands, which is crude at 10²¹ per cm³. Phonon drag and polarons are left out, and whether the crystal can be so doped or so heated isn't calculated."], "caution": "Some of these results are doubtful; see the notes after them.", "values": {"net_doping_per_cm3": [1e+18, 1e+19, 1e+20, 1e+21], "seebeck_coefficient_microvolt_per_K": {"300 K": [485, 295, 136, 51], "600 K": [218, 344, 226, 89], "900 K": [139, 175, 254, 120]}, "seebeck_coefficient_with_scattering_by_density_of_states_microvolt_per_K": {"300 K": [378, 195, 74, 5], "600 K": [333, 294, 143, 31], "900 K": [232, 234, 186, 56]}, "seebeck_coefficient_by_axis_microvolt_per_K": {"best conducting": {"300 K": [480, 290, 133, 58], "600 K": [179, 361, 231, 98], "900 K": [99, 168, 269, 128]}, "second": {"300 K": [467, 278, 121, 50], "600 K": [189, 349, 240, 90], "900 K": [146, 150, 246, 120]}, "third": {"300 K": [524, 332, 156, 39], "600 K": [313, 317, 204, 72], "900 K": [199, 222, 241, 104]}}, "conductivity_over_relaxation_time_1e18_per_ohm_m_s": {"300 K": [0.059, 0.59, 5.7, 49], "600 K": [0.35, 0.67, 5.4, 46], "900 K": [2.1, 2.3, 5.4, 42]}, "conductivity_over_relaxation_time_by_axis_1e18_per_ohm_m_s": {"best conducting": {"300 K": [0.074, 0.74, 6.9, 65], "600 K": [0.42, 0.81, 6.6, 62], "900 K": [2.6, 2.8, 6.9, 57]}, "second": {"300 K": [0.064, 0.63, 5.5, 48], "600 K": [0.34, 0.6, 4.8, 45], "900 K": [2.2, 2.4, 5.1, 41]}, "third": {"300 K": [0.038, 0.4, 4.8, 35], "600 K": [0.28, 0.59, 4.7, 32], "900 K": [1.5, 1.7, 4.3, 28]}}, "undoped_seebeck_coefficient_microvolt_per_K": {"300 K": 304, "600 K": 180, "900 K": 135}, "undoped_seebeck_coefficient_with_scattering_by_density_of_states_microvolt_per_K": {"300 K": 632, "600 K": 333, "900 K": 232}, "undoped_seebeck_coefficient_by_axis_microvolt_per_K": {"best conducting": {"300 K": 197, "600 K": 99, "900 K": 91}, "second": {"300 K": 181, "600 K": 190, "900 K": 145}, "third": {"300 K": 573, "600 K": 293, "900 K": 196}}, "undoped_conductivity_over_relaxation_time_1e18_per_ohm_m_s": {"300 K": 0.0025, "600 K": 0.33, "900 K": 2.1}, "undoped_conductivity_over_relaxation_time_by_axis_1e18_per_ohm_m_s": {"best conducting": {"300 K": 0.0029, "600 K": 0.4, "900 K": 2.6}, "second": {"300 K": 0.0023, "600 K": 0.33, "900 K": 2.2}, "third": {"300 K": 0.0022, "600 K": 0.26, "900 K": 1.5}}, "undoped_carriers_of_each_sign_per_cm3": {"300 K": 3e+16, "600 K": 4.3e+18, "900 K": 3e+19}, "fermi_level_below_the_valence_band_top_eV": {"300 K": [-0.07, 0.0, 0.08, 0.28], "600 K": [-0.13, -0.08, 0.05, 0.26], "900 K": [-0.11, -0.1, -0.01, 0.24]}, "conductivity_mass_in_electron_masses": {"300 K": [0.48, 0.48, 0.49, 0.57], "600 K": [0.51, 0.51, 0.53, 0.61], "900 K": [0.57, 0.57, 0.57, 0.67]}, "seebeck_mass_in_electron_masses": {"300 K": [0.94, 0.98, 1.1, 1.7], "600 K": [1.2, 1.2, 1.3, 1.6], "900 K": [1.4, 1.4, 1.4, 1.5]}, "highest_power_factor_over_relaxation_time_1e10_W_per_m_K2_s": {"300 K": 13, "600 K": 39, "900 K": 63}, "doping_at_that_power_factor_per_cm3": {"300 K": 8e+20, "600 K": 6e+20, "900 K": 7e+20}, "seebeck_coefficient_at_that_power_factor_microvolt_per_K": {"300 K": 55, "600 K": 114, "900 K": 144}, "with_a_coefficient_of_at_least_100_microvolt_per_K": {"highest_power_factor_over_relaxation_time_1e10_W_per_m_K2_s": {"300 K": 11}, "doping_at_that_power_factor_per_cm3": {"300 K": 2e+20}, "seebeck_coefficient_at_that_power_factor_microvolt_per_K": {"300 K": 100}}, "gap_of_these_bands_eV": 0.39}, "structure": {"cell": {"a": 5.699, "b": 5.673, "c": 5.723, "beta": 112.07}, "sites": [["Co", "4e", 0.2082, 0.0106, 0.1983], ["Ge", "4e", 0.3555, 0.6344, 0.1257], ["S", "4e", 0.1534, 0.1296, 0.8191]], "relaxed_in": "r²SCAN", "starting_structure": "a calculated one from the Alexandria database"}, "ground_state": {"method": "r²SCAN", "program": "dft", "energy_above_hull_meV_per_atom": 22, "magnetic_order": "none"}, "notes_on_the_results": {"notes": ["The bands are r²SCAN's, corrected by a fit to HSE06's own levels at 52 k-points. Near the edges the fit misses a point that is left out of it by about 14 meV, on average.", "The bands have a gap of 0.39 eV, against a gap of 0.21 eV in r²SCAN with spin–orbit coupling. HSE06 was made self-consistent on a thin k-mesh, which can widen a narrow gap by about 0.05 eV.", "Within 0.3 eV of their top, the valence bands have maxima at the zone-boundary point k = (0.5, 0.5, −0.5) (one valley), at the zone-boundary point k = (0.5, 0.5, −0.5) (one valley, 0.04 eV lower), at a point near k = (0.35, 0, 0.21) (2 valleys, 0.06 eV lower) and at a point near k = (0.4, 0, −0.36) (2 valleys, 0.27 eV lower). Here k is in the reciprocal axes of the conventional cell. Valleys with a barrier of under 15 meV between them count as one.", "The undoped crystal's own electrons and holes change the coefficient by 10 μV/K or more up to 10¹⁹ per cm³ at 600 K and up to 10²⁰ at 900 K, and the second set's often at heavier doping and lower temperature too. Those values hang on the gap, and on giving electrons and holes the same relaxation time.", "The highest power factor is sought among the dopings of 10¹⁷ to 10²¹ per cm³ that give the coefficient the carriers' own sign, and leave the Fermi level within 0.5 eV of the gap. At 300 K its coefficient is under 100 μV/K in size, so the carriers' own conduction of heat would leave a poor thermoelectric.", "The remaining notes are on the crystal's structure and ground state.", "Learned potentials relaxed some other structures of this formula and put them higher, and DFT didn't calculate them, so one may still be lower.", "In r²SCAN, a gap as narrow as this crystal's is often half the real one, or less."]}, "run_times": {"this_property": ["r²SCAN+SOC single point with band energies, 10 runs (12 atoms, 5×5×5 k-mesh): from 14 s (bands at 62 k-points) to 50 s (bands at 73 k-points) on 16 vCPUs, summing to 5.1 min.", "Gaussian-process model of a hybrid's correction to the bands, 4 runs: 1 to 2 s each on 4 vCPUs (AMD EPYC), summing to 6 s.", "HSE06+SOC single point with band energies, 4 runs (12 atoms, 3×3×3 k-mesh, light settings): from 46 s (bands at 9 k-points) to 2.1 min (bands at 12 k-points) on 16 vCPUs, summing to 6.2 min.", "BoltzTraP2, band interpolation and Boltzmann transport (12 atoms, 8 bands, 595 irreducible k-points): 6 s on 4 vCPUs (AMD EPYC).", "BoltzTraP2, band interpolation and search for valleys (12 atoms, 8 bands, 595 irreducible k-points): 4 s on 4 vCPUs (AMD EPYC).", "Together these used 3.0 vCPU-hours."]}}